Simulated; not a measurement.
{"formula": "Ca2Ni6GeC", "space_group": "R-3m", "property": "optical response and colour of a metal", "method": {"name": "r²SCAN", "program": "dft", "known_error": "In our tests on 21 metals, its reflectance near 633 nm missed the measured one by 4 percentage points in the median, but by 19 to 28 in copper, TiN and AuAl₂, and in an earlier test by 38 in VN."}, "notes": ["The spectrum is that of independent particles, without local fields or spin–orbit coupling. The free electrons' damping isn't calculated, but taken as 0.1 eV. The transitions between bands are smeared by 0.1 eV, and their lifetimes, which would smooth peaks and dips, are left out.", "A reflectance is a flat surface's at normal incidence, and the colour is that of its mirror reflection in daylight. They and ε are means over polarisations. The film is free-standing and has that mean ε, and the sunlight is AM1.5G. The sphere is far smaller than the wavelength, and a value for a range is a mean over photon energy.", "The lowest plasmon is taken as the first energy at which ε₁ rises through zero with an ε₂ under 2, or under 5 if that zero is sharp. The strongest peak of energy loss can lie far higher. Over 8 eV ε₁ often grazes zero, so the plasmon can be many eV wide, and another zero could have counted. Its energy hasn't been tested against measurement."], "values": {"unscreened_plasma_energy_of_free_electrons_eV": 2.72, "least_unscreened_plasma_energy_over_polarisations_eV": 2.66, "polarisation_of_plasmon_and_onset": "none, as they are those of the mean ε", "lowest_plasmon_eV": 12.99, "interband_onset_eV": null, "reflectance_percent": {"450 nm": 43, "550 nm": 49, "633 nm": 56, "650 nm": 57}, "permittivity_at_633_nm": {"ε1": -5.1, "ε2": 12}, "interband_ε2": {"0.5 eV": 77, "0.75 eV": 62, "1 eV": 43, "1.25 eV": 28, "1.5 eV": 19, "2 eV": 12, "3 eV": 9.1, "5 eV": 5.4}, "plasmonic_quality_−ε1/ε2_at_633_nm": 0.42, "colour_CIELAB": {"L*": 76, "a*": 3, "b*": 7, "C*": 8}, "sunlight_absorbed_by_an_opaque_piece_percent": 40, "daylight_through_a_10_nm_film_percent": 38, "width_of_hyperbolic_range_eV": 0.0, "absorption_of_a_small_sphere_in_water_um2_per_um3": {"400 to 700 nm": 25, "700 to 1350 nm": 5.9}, "mean_interband_ε2_from_800_to_2500_nm": 44}, "structure": {"cell": {"a": 5.292, "c": 17.186}, "sites": [["Ca", "6c", 0, 0, 0.283], ["Ni", "18h", 0.156, 0.844, 0.1116], ["Ge", "3a", 0, 0, 0], ["C", "3b", 0, 0, 0.5]], "relaxed_in": "r²SCAN", "starting_structure": "a guess, made by putting other elements into another crystal's structure, and relaxing or resizing it with learned potentials"}, "ground_state": {"method": "r²SCAN", "program": "dft", "energy_above_hull_meV_per_atom": 0, "magnetic_order": "none"}, "notes_on_the_results": {"notes": ["The free electrons' plasma energy is 2.72 eV (2.7 across c and 2.8 along c). The mean ε₁ first rises through zero at 4.15 eV, but with an ε₂ of 5.1 that is too damped to count as a plasmon. The lowest zero that is sharp, or has little loss, is the plasmon at 12.99 eV.", "Up to 8 eV, the mean ε₂ of the transitions between bands has a local peak of 6.2 at 6.2 eV. It is already over 1 at 0.3 eV, the lowest energy that is looked at, so no onset is given. A clear window, in which it stays under 1 just above the plasmon, is looked for only where the plasmon lies under 5 eV.", "At 633 nm, depending on the polarisation, it reflects 54% across c and 59% along c, a contrast of 4 points by the unrounded values.", "Between 0.5 and 5 eV, a small sphere of it in water absorbs with its most prominent peak at 4.04 eV, where its cross-section for each volume is 59 μm² per μm³ and ε is −1.0 + 5.7i for the polarisation that absorbs most. The sphere's plasmon needs ε₁ near −3.5 and a small ε₂.", "From 4.05 eV to 4.61 eV, ε₁ is negative for one polarisation and positive for another, and that is the widest of several such stretches. But to count as hyperbolic it has to be larger in size than ε₂ in both, and no such range is 0.05 eV wide. Within that stretch it comes nearest at 4.36 eV, where ε is 0.99 + 4.7i across c and −0.71 + 5.4i along c."]}, "run_times": {"this_property": ["r²SCAN single point with independent-particle optics (10 atoms, 448 k-points, 158 bands, k·p interpolation between the k-points): 2.1 min on 4 vCPUs (AMD EPYC)."]}}